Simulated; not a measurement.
{"formula": "RhZn3", "space_group": "Pmmn", "property": "relaxed structure and formation energy", "method": {"name": "r²SCAN", "program": "dft", "known_error": "On alloys and other crystals with few anions or none in our tests, it missed measured formation enthalpies by 0.05 eV per atom and volumes by 1.5% on average. Its competing phases and elements may have used any of our builds. Put on one zero, their energies agreed within 0.13 meV per atom in nine of ten, but about one magnetic run in fifty ended in another state."}, "notes": ["A learned potential took the relaxation's first steps, and DFT finished it. No distortion of lower symmetry was looked for, except any that an order of spins or orbitals brings, so the crystal may be unstable against one.", "The hull is built from a list of measured and predicted phases of these elements, in the same method. Most of those were relaxed by a learned potential and then loosely by DFT, which in a few left the potential's cell as it was.", "In our tests the cohesive energies of 22 transition metals missed by 0.4 eV per atom on average, and a compound carries its elements' errors in proportion.", "The states at the Fermi level are averaged over about 0.1 eV.", "A label such as Zn1 counts that element's sites, in the structure's order.", "The formation energy is relative to fcc Rh and hcp Zn."], "values": {"formation_energy_eV_per_atom": -0.36, "energy_above_hull_meV_per_atom": 26, "cohesive_energy_eV_per_atom": 2.82, "band_gap_eV": 0.0, "states_at_fermi_level_per_eV_per_atom": 0.36, "unenhanced_sommerfeld_coefficient_mJ_per_K2_per_mol_of_atoms": 0.85, "density_g_per_cm3": 9.21, "volume_Å3_per_atom": 13.48, "magnetic_order": "none", "dimensions_of_bonding": 3, "is_polar": false, "nearest_neighbours_Å": {"Zn–Zn": 2.59, "Rh–Zn": 2.6}, "neighbours": {"Rh": "12 Zn at 2.60 to 2.75 Å [anticuboctahedron]", "Zn1": "4 Rh (2 at 2.60 and 2 at 2.63 Å) and 8 Zn (4 at 2.66, 2 at 2.70 and 2 at 2.80 Å) [anticuboctahedron]", "Zn2": "8 Zn at 2.59 to 2.80 Å and 4 Rh (2 at 2.66, 1 at 2.72 and 1 at 2.75 Å) [anticuboctahedron]"}, "shortest_distances_of_other_pairs_Å": {"Rh–Rh": 3.73}, "lowest_mixture_of_other_formulas": [{"formula": "Rh2Zn5", "space_group": "Pbam", "share_of_atoms": 0.729, "formation_energy_eV_per_atom": -0.411, "structure_is_by_analogy": true}, {"formula": "Rh2Zn11", "space_group": "I-43m", "share_of_atoms": 0.271, "formation_energy_eV_per_atom": -0.275, "structure_is_from": "the Materials Project"}], "energy_above_that_mixture_meV_per_atom": 15}, "structure": {"origin_choice": 2, "cell": {"a": 4.258, "b": 5.264, "c": 4.811}, "sites": [["Rh", "2a", 0.25, 0.25, 0.1625], ["Zn", "2b", 0.25, 0.75, 0.1468], ["Zn", "4e", 0.25, 0.0037, 0.6591]], "relaxed_in": "r²SCAN", "before_relaxation": {"source": "a calculated one from the Open Quantum Materials Database", "space_group": "Pmmn", "origin_choice": 2, "cell": {"a": 4.311, "b": 5.316, "c": 4.873}, "sites": [["Rh", "2a", 0.25, 0.25, 0.1635], ["Zn", "2b", 0.25, 0.75, 0.1444], ["Zn", "4e", 0.25, 0.0038, 0.659]]}}, "notes_on_the_results": {"notes": ["The crystal lies 26 meV per atom above another structure of this formula, one from Alexandria in space group I4/mmm. That structure has a formation energy of −0.386 eV per atom and 13.4 Å³ per atom, and is listed with 8 atoms in its primitive cell. On its own mesh of k-points, that structure's gap is zero in r²SCAN.", "No lower state came from starting with parallel or opposed spins."]}, "run_times": {"relaxation_and_ground_state": ["The learned potential PET-MAD, first guess at the structure, which DFT may not use (8 atoms): 12 s on 4 vCPUs (AMD EPYC).", "r²SCAN single point, 9 runs (8 atoms): from 7 s (96 k-points, spin-polarised) to 23 s (300 k-points, spin-polarised, light settings) on 4 vCPUs (Intel Xeon), summing to 1.9 min.", "r²SCAN single point, 4 runs (16 atoms, spin-polarised, light settings): from 8 s (168 k-points) to 11 s (192 k-points) on 16 vCPUs (Intel Xeon), summing to 39 s.", "r²SCAN relaxation (8 atoms, 360 k-points, 5 steps): 11 s on 16 vCPUs (AMD EPYC).", "r²SCAN single point with band energies (8 atoms, 420 k-points, bands at 355 k-points): 9 s on 16 vCPUs (Intel Xeon).", "Together these used 24 vCPU-minutes."]}}